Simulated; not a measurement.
{"formula": "Y5SbTe5", "space_group": "C2/m", "property": "Mössbauer parameters", "of": {"nucleus": "121Sb"}, "method": {"name": "r²SCAN+rVV10", "program": "dft", "known_error": "In our tests its isomer shifts missed 16 measured ones by 0.5 mm/s on average, and its quadrupole couplings missed 83 measured ones of various elements, three of them Sb's, by 10% in the median."}, "notes": ["The parameters are for atoms at rest. Velocities are for the γ ray of 37.13 keV. The coupling is eQVzz, for the ground level's tabulated quadrupole moment Q of −543 mb (Stone, IAEA, INDC(NDS)-0833, 2021).", "The isomer shift is against InSb, from the density at the nucleus by a straight line that is fitted to the measured shifts of 16 sites. In our tests that line put InSb itself at +0.47 mm/s, and not at zero. How well it ranks similar crystals hasn't been tested.", "Spin–orbit coupling is left out, which can move the gradients at and beside Sb and Te. In our tests it moved some heavy elements' by next to nothing, and Bi's in Bi₂Se₃ by over half."], "values": {"sites": {"Sb": {"isomer_shift_mm_per_s": 1.71, "quadrupole_coupling_mm_per_s": -1.43, "Vzz_1e21_V_per_m2": 3.27, "asymmetry": 0.12, "Vzz_axis": "along b (towards a neighbouring Y)"}}}, "structure": {"cell": {"a": 13.679, "b": 6.145, "c": 8.643, "beta": 108.38}, "sites": [["Y", "2a", 0, 0, 0], ["Y", "4i", 0.3368, 0, 0.1689], ["Y", "4i", 0.3374, 0, 0.6684], ["Sb", "2b", 0, 0.5, 0], ["Te", "2d", 0, 0.5, 0.5], ["Te", "4i", 0.1648, 0, 0.3372], ["Te", "4i", 0.1658, 0, 0.8289]], "relaxed_in": "r²SCAN+rVV10", "starting_structure": "a calculated one from the Alexandria database"}, "ground_state": {"method": "r²SCAN+rVV10", "program": "dft", "energy_above_hull_meV_per_atom": 0, "magnetic_order": "none"}, "notes_on_the_results": {"notes": ["By Löwdin's projections, Sb's valence shell holds 1.50 s and 4.02 p electrons, of which the p orbital along the axis of Vzz holds 1.33 electrons, and the two across it 1.35 each on average. These counts move charge from anions to cations, so they compare only between sites with like neighbours, and to about 0.03 electron. In our tests an imbalance of under 0.2 electron followed the gradient poorly. In a few test crystals an s electron was worth about −19 mm/s of shift, and a p electron +1."]}, "run_times": {"this_property": ["r²SCAN+rVV10 single point with electric field gradients, 2 runs (11 atoms): 17 s (288 k-points) and 28 s (576 k-points) on 16 vCPUs (AMD EPYC).", "r²SCAN+rVV10 single point (11 atoms, 288 k-points): 23 s on 16 vCPUs (AMD EPYC).", "Together these used 18 vCPU-minutes."]}}